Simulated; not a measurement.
{"series": "PF2O* → PFO* + F*, on the clean faces of conductors", "what_changes": "the face", "about": "These values are gathered from the members' own records, and the series may have further members that aren't given here. A pair of members is compared in the methods that have both. The methods disagree on it if two put it in opposite orders, each by more than any stated margin, and it's otherwise too close to tell if one is within that margin. Signs are counted likewise. A percentage is null where the mean size is within the margin. Agreement between methods doesn't show that they're right.", "quantities": [{"quantity": "the reaction's energy, in eV", "methods_and_checks": ["Plane-wave PAW DFT. rev-vdW-DF2 made the structures and vibrations, from starts that learned potentials proposed, and r²SCAN+rVV10, optB88-vdW and RPBE are single points on those structures. optB88-vdW is close kin to rev-vdW-DF2, so their agreement shows little, and RPBE has no dispersion, so it binds large fragments too weakly. A star marks what is adsorbed. Each fragment is alone in its cell on a clean face, where a film that grows is crowded and rough. Energies are electronic, with no zero-point energy unless they say so. Against 9 binding energies of H, O and small molecules on Ru, Rh and Ir, derived from measurements, the mean absolute error was 0.33 eV (29% of the mean size) in rev-vdW-DF2, 0.49 (43%) in r²SCAN+rVV10, 0.33 (29%) in optB88-vdW and 0.29 (25%) in RPBE. In rev-vdW-DF2, all of them were too strong. RPBE's error is mostly that of NH₃ and two alkanes, which it binds too weakly or not at all. In rev-vdW-DF2, 7 differences between them of over 0.2 eV (0.61 on average) were 25% off, and 100% had the right sign. So rev-vdW-DF2 missed our pass mark (0.2 eV and 25%, with differences under 50% off and 85% right in sign). Trends between faces are barely tested. No measured case had a halogen, a precursor or a large ligand, or was on Mo or a compound."], "members": [{"member": "Co(0001)", "rev-vdW-DF2": 0.3, "r²SCAN+rVV10": 0.3, "optB88-vdW": 0.29, "RPBE": 0.38}, {"member": "Ir(111)", "rev-vdW-DF2": 0.69, "r²SCAN+rVV10": 0.71, "optB88-vdW": 0.73, "RPBE": 0.72}, {"member": "Mo(110)", "rev-vdW-DF2": -0.65, "r²SCAN+rVV10": -0.71, "optB88-vdW": -0.65, "RPBE": -0.5}, {"member": "Pt(111)", "rev-vdW-DF2": 1.04, "r²SCAN+rVV10": 1.0, "optB88-vdW": 1.09, "RPBE": 1.1}, {"member": "Rh(100)", "rev-vdW-DF2": 0.08, "r²SCAN+rVV10": 0.01, "optB88-vdW": 0.1, "RPBE": 0.16}, {"member": "Rh(111)", "rev-vdW-DF2": 0.55, "r²SCAN+rVV10": 0.48, "optB88-vdW": 0.59, "RPBE": 0.69}, {"member": "Rh(211)", "rev-vdW-DF2": -0.03, "r²SCAN+rVV10": -0.1, "optB88-vdW": 0.03, "RPBE": -0.01}, {"member": "Ru(0001)", "rev-vdW-DF2": 0.16, "r²SCAN+rVV10": 0.16, "optB88-vdW": 0.17, "RPBE": 0.22}], "agreement": {"margin": 0.05, "all methods but RPBE": {"on_each_member's_sign": {"agree": 6, "disagree": 0, "too_close_to_tell": 2}, "on_each_pair's_order": {"agree": 28, "disagree": 0}}, "all methods": {"on_each_member's_sign": {"agree": 6, "disagree": 0, "too_close_to_tell": 2}, "on_each_pair's_order": {"agree": 27, "disagree": 0, "too_close_to_tell": 1}}, "r²SCAN+rVV10 against rev-vdW-DF2": {"on_each_member's_sign": {"agree": 6, "disagree": 0, "too_close_to_tell": 2}, "on_each_pair's_order": {"agree": 28, "disagree": 0}, "mean_difference": -0.0363, "mean_absolute_difference_as_percent_of_the_mean_size": 9.4, "mean_absolute_difference_in_changes_between_members_as_percent_of_their_mean_size": 7.1}, "optB88-vdW against rev-vdW-DF2": {"on_each_member's_sign": {"agree": 7, "disagree": 0, "too_close_to_tell": 1}, "on_each_pair's_order": {"agree": 28, "disagree": 0}, "mean_difference": 0.0263, "mean_absolute_difference_as_percent_of_the_mean_size": 6.6, "mean_absolute_difference_in_changes_between_members_as_percent_of_their_mean_size": 5.0}, "RPBE against rev-vdW-DF2": {"on_each_member's_sign": {"agree": 7, "disagree": 0, "too_close_to_tell": 1}, "on_each_pair's_order": {"agree": 27, "disagree": 0, "too_close_to_tell": 1}, "mean_difference": 0.0775, "mean_absolute_difference_as_percent_of_the_mean_size": 17.7, "mean_absolute_difference_in_changes_between_members_as_percent_of_their_mean_size": 9.1}}}, {"quantity": "the barrier, as the rise from the reactants to the highest of them, the top and the products, in eV", "methods_and_checks": ["Plane-wave PAW DFT. rev-vdW-DF2 made the structures and vibrations, from starts that learned potentials proposed, and r²SCAN+rVV10, optB88-vdW and RPBE are single points on those structures. optB88-vdW is close kin to rev-vdW-DF2, so their agreement shows little, and RPBE has no dispersion, so it binds large fragments too weakly. A star marks what is adsorbed. Each fragment is alone in its cell on a clean face, where a film that grows is crowded and rough. Energies are electronic, with no zero-point energy unless they say so. Against 15 barriers of small molecules on Ru, Rh, Ir and NiAl, derived from measurements (three are those of functionals that match molecular beams, one of them RPBE), the mean absolute error was 0.41 eV (46% of the mean size) in rev-vdW-DF2, 0.50 (55%) in r²SCAN+rVV10, 0.35 (39%) in optB88-vdW and 0.16 (18%) in RPBE. On average rev-vdW-DF2 put the 7 from the gas 0.56 eV (77%) too low, the 5 splittings on the surface 0.29 eV (31%) too low and the 3 recombinations 0.28 eV (22%) too high. In rev-vdW-DF2, 29 differences between them of over 0.2 eV (0.87 on average) were 58% off, and 86% had the right sign. So rev-vdW-DF2 missed our pass mark (0.2 eV and 25%, with differences under 50% off and 85% right in sign). RPBE met it. Trends between faces are barely tested. No measured case had a halogen, a precursor or a large ligand, or was on Mo or a silicide."], "members": [{"member": "Co(0001)", "rev-vdW-DF2": 0.99, "r²SCAN+rVV10": 1.13, "optB88-vdW": 0.96, "RPBE": 1.05}, {"member": "Ir(111)", "rev-vdW-DF2": 1.39, "r²SCAN+rVV10": 1.49, "optB88-vdW": 1.42, "RPBE": 1.52}, {"member": "Mo(110)", "rev-vdW-DF2": 0.45, "r²SCAN+rVV10": 0.52, "optB88-vdW": 0.44, "RPBE": 0.52}, {"member": "Pt(111)", "rev-vdW-DF2": 1.62, "r²SCAN+rVV10": 1.64, "optB88-vdW": 1.66, "RPBE": 1.74}, {"member": "Rh(100)", "rev-vdW-DF2": 0.94, "r²SCAN+rVV10": 0.97, "optB88-vdW": 0.95, "RPBE": 0.99}, {"member": "Rh(111)", "rev-vdW-DF2": 1.16, "r²SCAN+rVV10": 1.19, "optB88-vdW": 1.2, "RPBE": 1.27}, {"member": "Rh(211)", "rev-vdW-DF2": 0.83, "r²SCAN+rVV10": 0.86, "optB88-vdW": 0.87, "RPBE": 0.92}, {"member": "Ru(0001)", "rev-vdW-DF2": 0.86, "r²SCAN+rVV10": 0.97, "optB88-vdW": 0.85, "RPBE": 0.9}], "agreement": {"margin": 0.05, "all methods but RPBE": {"on_each_member's_sign": {"agree": 8, "disagree": 0}, "on_each_pair's_order": {"agree": 25, "disagree": 0, "too_close_to_tell": 3}}, "all methods": {"on_each_member's_sign": {"agree": 8, "disagree": 0}, "on_each_pair's_order": {"agree": 25, "disagree": 0, "too_close_to_tell": 3}}, "r²SCAN+rVV10 against rev-vdW-DF2": {"on_each_member's_sign": {"agree": 8, "disagree": 0}, "on_each_pair's_order": {"agree": 25, "disagree": 0, "too_close_to_tell": 3}, "mean_difference": 0.0662, "mean_absolute_difference_as_percent_of_the_mean_size": 6.4, "mean_absolute_difference_in_changes_between_members_as_percent_of_their_mean_size": 12.5}, "optB88-vdW against rev-vdW-DF2": {"on_each_member's_sign": {"agree": 8, "disagree": 0}, "on_each_pair's_order": {"agree": 26, "disagree": 0, "too_close_to_tell": 2}, "mean_difference": 0.0137, "mean_absolute_difference_as_percent_of_the_mean_size": 2.5, "mean_absolute_difference_in_changes_between_members_as_percent_of_their_mean_size": 7.6}, "RPBE against rev-vdW-DF2": {"on_each_member's_sign": {"agree": 8, "disagree": 0}, "on_each_pair's_order": {"agree": 26, "disagree": 0, "too_close_to_tell": 2}, "mean_difference": 0.0838, "mean_absolute_difference_as_percent_of_the_mean_size": 8.1, "mean_absolute_difference_in_changes_between_members_as_percent_of_their_mean_size": 9.6}}}]}